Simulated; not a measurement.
{"formula": "Ba3CrTa2O9", "space_group": "C2/m", "property": "magnetic ground state among collinear orders", "method": {"name": "r²SCAN+U (U = 1 eV on Cr)", "program": "dft", "known_error": "On oxides and halides with a U in our tests, it told rightly whether a magnet has a net moment or is an antiferromagnet in 158 of 184, missed measured ordered moments by 0.3 μB on average, and gave an order to 10 of 11 that really have none. Its competing phases and elements may have used one too. Put on one zero, their energies agreed within 0.13 meV per atom in nine of ten, but about one magnetic run in fifty ended in another state."}, "notes": ["The moments are spins alone, and a site's is that within a sphere whose radius is about 0.4 of its atom's shortest bond.", "The values with spin–orbit coupling rest on a further run, with no atom moved and the spins started along c. All the others leave it out.", "In our tests on oxides, the gap in r²SCAN with a U missed measured ones by 0.5 eV on average, and was about as often too wide as too narrow.", "With a U, an order of the d orbitals can distort a crystal far more than it really does."], "caution": "Some of these results are doubtful; see the notes after them.", "structure": {"cell": {"a": 10.263, "b": 5.708, "c": 7.174, "beta": 93.49}, "sites": [["Ba", "2a", 0, 0, 0], ["Ba", "4i", 0.3308, 0, 0.6629], ["Cr", "2c", 0, 0, 0.5], ["Ta", "4i", 0.3385, 0, 0.1735], ["O", "2b", 0, 0.5, 0], ["O", "4e", 0.25, 0.25, 0], ["O", "4i", 0.1892, 0, 0.3179], ["O", "8j", 0.0769, 0.2537, 0.6778]], "relaxed_in": "r²SCAN+U (U = 1 eV on Cr)", "starting_structure": "a calculated one from the Open Quantum Materials Database"}, "values": {"magnetic_order": "antiferromagnetic", "kind_of_order_is_decided_in_this_method": true, "net_moment_μB_per_formula_unit": 0.0, "site_moments_μB": {"Cr": [3.08, -3.08]}, "with_spin_orbit": {"sizes_of_spin_moments_μB": {"Cr": 3.08}}, "without_it_on_the_same_k_points": {"sizes_of_spin_moments_μB": {"Cr": 3.08}}, "list_of_orders": [{"order": "the ground state's order (spins opposed in all of the Cr–Cr pairs at 5.71 Å, half at 5.87 Å and none at 7.17 Å)", "energy_meV_per_magnetic_atom": -11.1}, {"order": "spins opposed in all of the Cr–Cr pairs at 5.71 Å, half at 5.87 Å and all at 7.17 Å", "energy_meV_per_magnetic_atom": -10.1}, {"order": "spins opposed in none of the Cr–Cr pairs at 5.71 Å, all at 5.87 Å and all at 7.17 Å", "energy_meV_per_magnetic_atom": -7.5}, {"order": "spins opposed in none of the Cr–Cr pairs at 5.71 Å, all at 5.87 Å and none at 7.17 Å", "energy_meV_per_magnetic_atom": -7.5}, {"order": "parallel spins", "energy_meV_per_magnetic_atom": 0}]}, "ground_state": {"method": "r²SCAN+U", "program": "dft", "energy_above_hull_meV_per_atom": 14}, "notes_on_the_results": {"notes": ["By their coarse meshes of k-points, the list's energies can be several meV off.", "The crystal's relaxation began in space group P-3m1 with 15 atoms in the primitive cell, and didn't keep that symmetry.", "The lowest calculated mixture of competing phases rests on the fitted energy of Cr, with which that metal's compounds are usually off by 0.1 eV for each of its atoms, and seldom by over 0.3. Alloys and other metal-rich compounds of Cr are left out in r²SCAN+U, and one of them might lower the mixture.", "Spins are opposed in all of the Cr–Cr pairs at 5.71 Å and in half at 5.87 Å. The spins form alternating (1 −1 0) layers, 5.0 Å apart.", "This is the lowest state found from six collinear starts. The list's distances and energies, per Cr, are from rougher runs with fewer k-points, on the structure relaxed from parallel spins. With the full k-points, and relaxed only where that promised a gain, this state lies 11.1 meV per Cr below parallel spins. Relaxing this order promised next to no gain, so its structure is the one to which the parallel start relaxed. The list leaves out further states, from −2.0 up.", "The electrons with a U may settle in several states, and this is the lowest that a search found in this cell. The orbitals with a U have less symmetry than the starting structure, and the atoms were free to follow. A run that starts from free atoms' orbitals, with high parallel spins, ends instead in a metal. That lies 16 meV per atom above the lowest state that a search of the orbitals finds, with both on a starting guess that a learned potential had relaxed and DFT hadn't."]}}